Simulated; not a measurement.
{"subject": "Diffusion of one Ru adatom at a close-packed step of fcc Co(100)", "series": ["Adatoms at a close-packed step of fcc Co(100), in which the adatom changes", "Ru adatoms at a close-packed step of metals' fcc (100) faces, in which the substrate's metal changes"], "substrate": "The cell has Co₈₀ and one adatom, in 10.06 × 11.52 Å at 84°, and is 23.1 Å high. It was cut from the fcc crystal (a = 3.557 Å in RPBE), with close-packed rows along x, and its lowest 40 atoms are held. The slab is the vicinal (9 1 1) face, whose straight steps have no kinks and lie only four or five rows apart. In RPBE the slab's moments of over 0.3 μB are all parallel. The clean slab was relaxed in each semilocal method, also from one random shake, which found nothing lower by over 0.02 eV. No other reconstruction was tried, whatever the real face does.", "method": {"RPBE": "Plane-wave PAW in the DFT code, with a cutoff of 420 eV (the middle of a smooth one), 3 × 3 k-points centred on Γ, Gaussian smearing of 0.15 eV extrapolated to zero, and a dipole correction. Spin is collinear, with a free moment. Each site and saddle is converged to 0.03 eV/Å on DFT's own forces, and each saddle's DFT curvature along its path is negative or nearly zero, unless a doubt says otherwise. Forces had an SCF tolerance of 1e-6 eV an atom, which is looser than the default. Each energy had the default, and the program's search for lower electronic states. In a magnetic slab that search keeps the order of the slab's moments.", "r²SCAN+rVV10": "Converged in the same way at its own lattice constant (-1.5%), with a cutoff of 510 eV. Its points began at RPBE's, and it had no search of its own for other sites or paths.", "search": "The learned potential PET-OMat-S v1.0.0, corrected to this case's 38 RPBE points, proposed the structures. From 18 unlike places it found 4 sites and traced 6 paths between sites, and 1 exchange with one surface atom, of which DFT followed the lowest if it came within about 0.6 eV of the hops. Every energy here is DFT's, but which sites a saddle joins, and the stability of each point in other directions, rest on that corrected potential.", "left_out": "The energies have no zero-point or thermal part, and no spin–orbit coupling. The cell is neutral, and the surface has no defects but those named."}, "known_errors": ["Against 5 measured barriers along steps, r²SCAN+rVV10's median error is 35% (0.27 eV), and against 10 measured Ehrlich–Schwoebel barriers it is 0.15 eV (120% of their mean size), with 0.68 eV the worst. PBEsol's are 39% and 136%, and RPBE's 30% and 98%. Always guessing the median measured value would err by 18% and 0.05 eV (44%), so both miss our marks. It was noticed afterwards that one measured descent probably counts from a trap at the step's brink. Counted so, r²SCAN+rVV10's median error falls to 0.10 eV (85%), which still misses. Real steps have kinks, at which descent can be easier. On flat faces, mostly of metals, r²SCAN+rVV10's barriers have a median error of 26% against 87 measurements, which misses our mark of 20%.", "Against 26 measured adsorption energies of metal atoms, nearly all on metals, r²SCAN+rVV10's median error is 26% (0.53 eV; always guessing the measured median gives 15%), and it binds too strongly in 21. That misses our mark of 10%.", "A harder search from other starts, begun on another potential, was made for 7 random cases of this sort (1 slower one had not ended, and may do worse). It changed none of 27 barriers by over 0.03 eV, and 1 more had a value in only one of the searches. Rearranged structures are only met by chance, and it met one over 0.1 eV below the usual search's lowest in none of those cases.", "In 4 random cases at steps, one more layer with a finer k-mesh and more vacuum changed barriers by a mean of 0.02 eV (4% of their mean size) and at most 0.05 eV, and adsorption energies by a mean of 0.01 eV (1% or less of their mean size) and at most 0.01 eV. It changed one case's Ehrlich–Schwoebel barriers by more, from +0.09 to -0.06 eV by a hop, and from -0.07 to -0.16 by exchange. Wider terraces weren't tried. "], "meanings": "An adsorption energy is from the clean slab and the free atom, and is negative where the atom binds. The terrace's hop runs along the step, between the first and second rows behind the edge's own. A barrier for descending counts from the lowest site at the brink, or from the terrace's if the brink has none. An Ehrlich–Schwoebel barrier is the descent's saddle less that of the terrace's hop. In an exchange the adatom takes the place of an atom of the edge, and pushes it out to the step's foot. Exchange on the terrace and along the foot isn't covered, though on some (100) faces it is the terrace's easier move.", "doubts": ["Some of these results are doubtful; see the notes after them."], "energies_eV": {"barrier for hopping on the terrace": {"RPBE": 0.783, "r²SCAN+rVV10": 0.77}, "barrier for hopping along the step's foot": {"RPBE": 0.313, "r²SCAN+rVV10": 0.311}, "barrier for descending by a hop": {"RPBE": 1.253, "r²SCAN+rVV10": 1.225}, "Ehrlich–Schwoebel barrier, by a hop": {"RPBE": 0.507, "r²SCAN+rVV10": 0.447}, "barrier for descending by exchange": {"RPBE": 0.724, "r²SCAN+rVV10": 0.661}, "Ehrlich–Schwoebel barrier, by exchange": {"RPBE": -0.022, "r²SCAN+rVV10": -0.117}, "energy at the step's foot, from the terrace": {"RPBE": -0.317, "r²SCAN+rVV10": -0.653}, "adsorption energy at the step's foot": {"RPBE": -4.998, "r²SCAN+rVV10": -5.739}, "adsorption energy in the rearranged structure": {"RPBE": -5.04}}, "rates_per_second": {"about": "At 25, 100, 250 and 400 °C, for crossing one copy of that saddle from the site that its barrier counts from, by transition-state theory with no tunnelling or recrossing. Every method takes RPBE's prefactors, which treat the adatom alone, on a held slab, as a quantum harmonic oscillator. The prefactors haven't been checked against measurements, and an error of 0.1 eV in a barrier changes a rate 49-fold at 25 °C and 5.6-fold at 400 °C.", "hopping on the terrace": {"prefactor": "2.6e12, 2.6e12, 2.6e12, 2.6e12 (from vibrations of 3.1, 3.1 and 5.2 THz at the site, and 3.4 and 5.7 THz across the saddle)", "RPBE": "1.5e-1, 6.9e1, 7.5e4, 3.6e6", "r²SCAN+rVV10": "2.5e-1, 1.0e2, 1.0e5, 4.5e6"}, "hopping along the step's foot": {"prefactor": "2.6e12, 2.6e12, 2.6e12, 2.6e12 (from vibrations of 2.8, 3.3 and 4.8 THz at the site, and 3.3 and 5.2 THz across the saddle)", "RPBE": "1.3e7, 1.6e8, 2.5e9, 1.2e10", "r²SCAN+rVV10": "1.5e7, 1.7e8, 2.6e9, 1.2e10"}, "descending by a hop": {"prefactor": "2.8e12, 2.8e12, 2.8e12, 2.8e12 (from vibrations of 3.0, 3.1 and 5.4 THz at the site, and 3.3 and 5.6 THz across the saddle)", "RPBE": "1.8e-9, 3.3e-5, 2.3e0, 1.1e3", "r²SCAN+rVV10": "5.5e-9, 7.9e-5, 4.4e0, 1.9e3"}, "descending by exchange": {"prefactor": "2.6e12, 2.6e12, 2.6e12, 2.6e12 (assumed to be that for hopping on the terrace, so these rates may be tenfold off or more)", "RPBE": "1.5e0, 4.3e2, 2.8e5, 9.9e6", "r²SCAN+rVV10": "1.8e1, 3.1e3, 1.1e6, 2.9e7"}}, "sites_and_saddles_in_RPBE": {"terrace site": {"nearest_neighbours_A": "4 Co at 2.43", "distance_beyond_the_edge's_row_A": -3.73, "height_over_the_edge's_row_A": 1.7, "most_displaced_atom_of_the_slab": "Co, by 0.06 Å", "adatom's_Bader_charge_e": -0.22, "adatom's_Hirshfeld_moment_muB_along_the_top_layer's": 1.91, "change_in_the_work_function_eV": -0.17, "atoms_around_the_adatom_A": "Ru 0.00 0.00 0.00; Co -1.28 -1.02 -1.79; Co 1.29 -1.02 -1.79; Co 1.29 1.51 -1.40; Co -1.29 1.52 -1.40; Co 0.00 0.51 -3.31; Co 0.00 2.99 -2.93; Co 0.00 -1.96 -3.70"}, "saddle on the terrace": {"energy_over_the_terrace_site_eV": 0.783, "nearest_neighbours_A": "2 Co at 2.29", "distance_beyond_the_edge's_row_A": -3.72, "height_over_the_edge's_row_A": 1.84, "most_displaced_atom_of_the_slab": "Co, by 0.10 Å", "adatom's_Bader_charge_e": -0.11, "adatom's_Hirshfeld_moment_muB_along_the_top_layer's": 2.24, "change_in_the_work_function_eV": -0.21, "adatom's_rough_share_of_the_motion_along_the_path": 0.92, "atoms_around_the_adatom_A": "Ru 0.00 0.00 0.00; Co 0.00 -1.02 -2.05; Co 0.00 1.59 -1.65; Co -2.46 1.49 -1.53; Co 2.47 1.49 -1.53; Co 2.47 -0.96 -1.90; Co -2.47 -0.95 -1.91; Co -1.27 0.54 -3.50; Co 1.28 0.53 -3.50; Co 0.00 3.97 -1.25"}, "site at the brink": {"energy_over_the_terrace_site_eV": 0.038, "nearest_neighbours_A": "4 Co at 2.43", "distance_beyond_the_edge's_row_A": -1.2, "height_over_the_edge's_row_A": 1.7, "most_displaced_atom_of_the_slab": "Co, by 0.06 Å", "adatom's_Bader_charge_e": -0.23, "adatom's_Hirshfeld_moment_muB_along_the_top_layer's": 1.88, "change_in_the_work_function_eV": -0.17, "atoms_around_the_adatom_A": "Ru 0.00 0.00 0.00; Co -1.29 -1.02 -1.79; Co 1.27 1.46 -1.47; Co 1.29 -1.02 -1.79; Co -1.27 1.46 -1.47; Co 0.00 0.49 -3.31; Co 0.00 3.01 -2.90"}, "saddle of the descent by a hop": {"energy_over_the_terrace_site_eV": 1.29, "nearest_neighbours_A": "2 Co at 2.28", "distance_beyond_the_edge's_row_A": 0.59, "height_over_the_edge's_row_A": 1.77, "most_displaced_atom_of_the_slab": "Co, by 0.06 Å", "adatom's_Bader_charge_e": -0.07, "adatom's_Hirshfeld_moment_muB_along_the_top_layer's": 2.35, "change_in_the_work_function_eV": -0.26, "adatom's_rough_share_of_the_motion_along_the_path": 0.96, "atoms_around_the_adatom_A": "Ru 0.00 0.00 0.00; Co 1.31 -0.31 -1.84; Co -1.31 -0.31 -1.84; Co 0.00 1.28 -3.20; Co -1.26 -2.74 -2.17; Co 1.26 -2.75 -2.17; Co 0.00 -1.25 -3.67; Co 3.76 -0.32 -1.84; Co -3.76 -0.32 -1.84"}, "saddle of the descent by exchange": {"energy_over_the_terrace_site_eV": 0.761, "nearest_neighbours_A": "1 Co at 2.32, 1 Co at 2.33, 1 Co at 2.47, 1 Co at 2.66, 1 Co at 2.78", "distance_beyond_the_edge's_row_A": -0.9, "height_over_the_edge's_row_A": 1.11, "most_displaced_atom_of_the_slab": "Co, by 1.11 Å, with its neighbours 1 Co at 2.28, 1 Co at 2.30, 1 Ru at 2.33, 1 Co at 2.58 Å", "adatom's_Bader_charge_e": -0.24, "adatom's_Hirshfeld_moment_muB_along_the_top_layer's": 1.81, "change_in_the_work_function_eV": -0.06, "adatom's_rough_share_of_the_motion_along_the_path": 0.4, "atoms_around_the_adatom_A": "Ru 0.00 0.00 0.00; Co -0.71 -1.78 -1.31; Co -0.62 2.14 -0.69; Co 1.99 1.13 -0.92; Co 1.92 -1.37 -1.24; Co 0.64 0.10 -2.70; Co -1.76 0.12 -2.68; Co -2.98 1.14 -0.93; Co -3.12 -1.34 -1.27; Co 0.76 2.60 -2.47; Co 0.68 -2.39 -3.19; Co -1.89 2.67 -2.50"}, "site at the step's foot": {"energy_over_the_terrace_site_eV": -0.317, "nearest_neighbours_A": "2 Co at 2.46, 1 Co at 2.47, 1 Co at 2.48, 1 Co at 2.56", "distance_beyond_the_edge's_row_A": 2.57, "height_over_the_edge's_row_A": 0.02, "most_displaced_atom_of_the_slab": "Co, by 0.07 Å", "adatom's_Bader_charge_e": -0.2, "adatom's_Hirshfeld_moment_muB_along_the_top_layer's": 1.89, "change_in_the_work_function_eV": -0.08, "atoms_around_the_adatom_A": "Ru 0.00 0.00 0.00; Co -1.30 -0.99 -1.85; Co 1.30 -0.99 -1.85; Co 1.28 1.50 -1.49; Co -1.28 1.51 -1.49; Co 0.00 -2.53 -0.39; Co 0.00 0.53 -3.42; Co -2.51 -2.53 -0.41; Co 2.52 -2.53 -0.40"}, "saddle along the step's foot": {"energy_over_the_terrace_site_eV": -0.005, "nearest_neighbours_A": "1 Co at 2.34, 1 Co at 2.48, 1 Co at 2.52, 1 Co at 2.54", "distance_beyond_the_edge's_row_A": 2.21, "height_over_the_edge's_row_A": 0.27, "most_displaced_atom_of_the_slab": "Co, by 0.23 Å", "adatom's_Bader_charge_e": -0.17, "adatom's_Hirshfeld_moment_muB_along_the_top_layer's": 2.03, "change_in_the_work_function_eV": -0.07, "adatom's_rough_share_of_the_motion_along_the_path": 0.84, "atoms_around_the_adatom_A": "Ru 0.00 0.00 0.00; Co -0.04 -0.63 -2.26; Co -0.04 1.81 -1.70; Co 1.25 -2.11 -0.58; Co -1.30 -2.11 -0.58; Co 2.45 -0.54 -1.97; Co -2.52 -0.54 -1.97; Co 2.45 1.92 -1.70; Co -2.54 1.92 -1.71; Co -0.04 -3.09 -2.43; Co 1.24 0.93 -3.64; Co -1.31 0.93 -3.64"}, "rearranged structure": {"energy_over_the_terrace_site_eV": -0.359, "nearest_neighbours_A": "1 Co at 2.53, 1 Co at 2.54, 4 Co at 2.57, 1 Co at 2.58, 1 Co at 2.60", "distance_beyond_the_edge's_row_A": 0.01, "height_over_the_edge's_row_A": 0.17, "most_displaced_atom_of_the_slab": "Co, by 2.59 Å, with its neighbours 2 Co at 2.37, 2 Co at 2.38, 1 Ru at 2.60 Å", "adatom's_Bader_charge_e": -0.33, "adatom's_Hirshfeld_moment_muB_along_the_top_layer's": 1.43, "change_in_the_work_function_eV": -0.02, "atoms_around_the_adatom_A": "Ru 0.00 0.00 0.00; Co -1.25 -0.93 -1.99; Co 1.26 -0.93 -1.99; Co 2.56 0.02 -0.14; Co -2.56 0.03 -0.14; Co 1.29 1.56 -1.58; Co 0.00 -2.52 -0.50; Co -1.30 1.58 -1.58; Co 0.00 2.59 0.13; Co -2.50 -2.41 -0.50; Co 2.51 -2.41 -0.51; Co 0.00 0.61 -3.54"}}, "clean_surface": {"work_function_eV": {"RPBE": 4.29, "r²SCAN+rVV10": 4.43}, "largest_Hirshfeld_moment_of_an_atom_muB": {"RPBE": 1.94, "r²SCAN+rVV10": 1.98}}, "free_atom": {"moment_muB": {"RPBE": 4.0, "r²SCAN+rVV10": 4.0}}, "notes_on_the_results": {"doubts": ["The search met a structure in which the atom has gone beneath the surface, or displaced or reacted with its atoms, and which is 0.04 eV lower in RPBE. So any barriers are those of a metastable adatom. In RPBE that structure is the exchange's end."]}, "run_times": ["r²SCAN+rVV10 relaxation of a bulk metal in the DFT code (1 atoms): 13 s on 8 vCPUs (AMD EPYC).", "r²SCAN+rVV10 relaxation of a clean slab (80 atoms): 1,008 s on 16 vCPUs (AMD EPYC).", "RPBE relaxation of a bulk metal in the DFT code (1 atoms): 6 s on 8 vCPUs (AMD EPYC).", "RPBE relaxation of a clean slab, 2 runs (80 atoms): 89 to 420 s each on 16 vCPUs (AMD EPYC, Intel Xeon).", "search for sites and paths on the learned potential PET-OMat-S v1.0.0 (81 atoms): 204 s on 8 vCPUs (AMD EPYC).", "RPBE single points that steer the search in the DFT code, 7 runs (81 atoms): 133 to 236 s each on 16 vCPUs (AMD EPYC, Intel Xeon).", "search for sites and paths on the learned potential PET-OMat-S v1.0.0, corrected to the DFT points so far, 3 runs (81 atoms): 134 to 311 s each on 8 vCPUs (AMD EPYC).", "RPBE points that settle a minimum, and its search for lower states, in the DFT code, 4 runs (81 atoms): 334 to 1,012 s each on 16 vCPUs (AMD EPYC, AMD EPYC 9R45, Intel Xeon).", "RPBE points that settle a saddle, and its search for lower states, in the DFT code, 4 runs (81 atoms): 451 to 1,487 s each on 16 vCPUs (AMD EPYC, Intel Xeon).", "RPBE single point of a clean slab, with the search for lower states, in the DFT code (80 atoms): 527 s on 16 vCPUs (Intel Xeon).", "RPBE states of a free atom in the DFT code (1 atoms): 16 s on 8 vCPUs (AMD EPYC).", "RPBE single points for the adatom's vibrations in the DFT code, 6 runs (81 atoms): 312 to 801 s each on 16 vCPUs (AMD EPYC, AMD EPYC 9755, Intel Xeon).", "r²SCAN+rVV10 single point of a clean slab, with the search for lower states, in the DFT code (80 atoms): 1,203 s on 16 vCPUs (AMD EPYC 9755).", "r²SCAN+rVV10 states of a free atom in the DFT code (1 atoms): 43 s on 8 vCPUs (AMD EPYC).", "r²SCAN+rVV10 points that settle a minimum, and its search for lower states, in the DFT code, 3 runs (81 atoms): 1,041 to 1,980 s each on 16 vCPUs (AMD EPYC, Intel Xeon).", "r²SCAN+rVV10 points that settle a saddle, and its search for lower states, in the DFT code, 4 runs (81 atoms): 1,044 to 2,952 s each on 16 vCPUs (AMD EPYC, Intel Xeon, Intel Xeon 6975P-C)."]}